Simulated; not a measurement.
{"formula": "Ho3ReB7", "space_group": "Cmcm", "property": "orbital make-up of the electronic states", "method": {"name": "r²SCAN, with Löwdin's projections of the states", "program": "our DFT code", "known_error": "In our tests on 61 crystals, our DFT code and VASP agreed within 0.05 eV on a centre and 1 point on a share nine times in ten, but another choice of orbitals often changes a share by 10 to 60% of itself, and typically moves a centre by 0.1 eV, or by 0.3 for an early metal's d and 0.7 for a metal's p."}, "notes": ["Our DFT code projects the states on free atoms' orbitals, made orthogonal by Löwdin's method, and our own script averages over energy, so counts and shares are approximate.", "A shell's centre is the mean energy of the middle 80% of its filled states, over all its element's atoms, and its marks are the means around their 10% and 90% points. Its count includes its share of the bonds, so a formally empty shell has one too.", "Energies are from the Fermi level, and states are counted down to −12 eV, or −17 for Ho 5d and B 2p. A shell may have gaps between its marks, so its centre is a mean and needn't be a level. Weight in a distant band can pull a mark far out, and the centre too.", "Densities of states are of both spins, and are converged to about 5%, except beside narrow peaks and in dips. Those at the Fermi level are averaged over about 0.1 eV, so beside a steep edge they take in its tail.", "The rest of the states lies in shells that aren't named, such as most elements' outer s, or in no orbital, as between the atoms. Most metals' empty p shells aren't projected on, so their neighbours' counts and shares take in part of that weight.", "The d shell of Ho is wide enough to take in part of the neighbours' states, so its weight in the filled states and at the Fermi level can be too high.", "These states are calculated without spin–orbit coupling, which would split Re 5d.", "The remaining notes are on the crystal's structure and ground state.", "Ho is calculated as trivalent, with its 4f electrons held in the core, so their moment and levels are left out. Its PAW file is pslibrary's, regenerated with an added f projector that was set by agreement with VASP."], "caution": "The crystal's structure or ground state is in some doubt; see the notes after the results.", "values": {"filled_shells": {"Ho 5d": {"electrons_per_atom": 2.1, "centre_eV": -3.14, "lower_mark_eV": -8.6, "upper_mark_eV": -0.5}, "Re 5d": {"electrons_per_atom": 5.7, "centre_eV": -3.01, "lower_mark_eV": -7.4, "upper_mark_eV": -0.4}, "B 2p": {"electrons_per_atom": 2.5, "centre_eV": -3.78, "lower_mark_eV": -8.3, "upper_mark_eV": -1.2}}, "states_at_the_fermi_level_per_eV_per_atom": 0.3, "mean_states_per_eV_per_atom_in_ranges_from_the_fermi_level": {"−1.5 to 0 eV": 0.35, "−0.3 to 0 eV": 0.35, "0 to 0.3 eV": 0.18, "0 to 1.5 eV": 0.16}, "shares_at_the_fermi_level_percent": {"Re 5d": 43, "Ho 5d": 29, "B 2p": 23, "the rest": 5}, "states_at_the_fermi_level_per_eV_per_atom_of_its_element": {"Ho 5d": 0.32, "Re 5d": 1.44, "B 2p": 0.11}}, "structure": {"cell": {"a": 3.515, "b": 15.692, "c": 9.309}, "sites": [["Ho", "4c", 0, 0.2421, 0.25], ["Ho", "8f", 0, 0.1051, 0.5597], ["Re", "4c", 0, 0.0531, 0.25], ["B", "4c", 0, 0.456, 0.25], ["B", "8f", 0, 0.2727, 0.5342], ["B", "8f", 0, 0.368, 0.6504], ["B", "8f", 0, 0.4797, 0.5955]], "relaxed_in": "r²SCAN", "starting_structure": "a calculated one from the Materials Project"}, "ground_state": {"method": "r²SCAN", "program": "our DFT code", "energy_above_hull_meV_per_atom": 0, "magnetic_order_without_4f_moments": "ferromagnetic", "kind_of_order_is_decided_in_this_method": false}, "notes_on_the_results": {"notes": ["Within 1.5 eV of the Fermi level the density of states, per eV and atom and averaged over about 0.1 eV, is highest (0.49) at −1.30 eV. Within 1.5 eV of the Fermi level it is lowest (0.079) at +0.50 eV.", "The remaining notes are on the crystal's structure and ground state.", "The magnetic order is undecided, since the lowest states are too close to rank with confidence. DFT often gives a metal weak moments, outside its 4f shells, that the real one lacks, so this one's may not be real.", "A further run with spin–orbit coupling ended with markedly other moments than the ground state's, which may or may not be the coupling's doing."]}, "run_times": {"this_property": ["Our DFT code, r²SCAN single point with density of states, 2 runs (22 atoms, 2,527-point k-mesh for the density of states, spin-polarised): 3.0 min (400 k-points) and 5.7 min (1,536 k-points) on 16 vCPUs (AMD EPYC)."]}}